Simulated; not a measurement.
{"formula": "Hf2MoIn", "space_group": "P4/mmm", "property": "relaxed structure and formation energy", "method": {"name": "r²SCAN", "program": "dft", "known_error": "On alloys and other crystals with few anions or none in our tests, it missed measured formation enthalpies by 0.05 eV per atom and volumes by 1.5% on average. Its competing phases and elements may have used any of our builds. Put on one zero, their energies agreed within 0.13 meV per atom in nine of ten, but about one magnetic run in fifty ended in another state."}, "notes": ["A learned potential took the relaxation's first steps, and DFT finished it. No distortion of lower symmetry was looked for, except any that an order of spins or orbitals brings, so the crystal may be unstable against one.", "The values with spin–orbit coupling rest on a further run, with no atom moved. All the others leave it out.", "The hull is built from a list of measured and predicted phases of these elements, in the same method. Most of those were relaxed by a learned potential and then loosely by DFT, which in a few left the potential's cell as it was.", "In our tests the cohesive energies of 22 transition metals missed by 0.4 eV per atom on average, and a compound carries its elements' errors in proportion.", "The states at the Fermi level are averaged over about 0.1 eV.", "The formation energy is relative to hcp Hf, bcc Mo and tetragonal In.", "Our list of phases has no other structure of this formula, so none was compared."], "values": {"formation_energy_eV_per_atom": -0.273, "energy_above_hull_meV_per_atom": 0, "cohesive_energy_eV_per_atom": 5.46, "band_gap_eV": 0.0, "states_at_fermi_level_per_eV_per_atom": 0.51, "unenhanced_sommerfeld_coefficient_mJ_per_K2_per_mol_of_atoms": 1.2, "density_g_per_cm3": 11.81, "volume_Å3_per_atom": 19.96, "magnetic_order": "none", "formation_energy_with_spin_orbit_eV_per_atom": -0.277, "band_gap_with_spin_orbit_eV": 0.0, "states_at_fermi_level_with_spin_orbit_per_eV_per_atom": 0.52, "dimensions_of_bonding": 3, "is_polar": false, "nearest_neighbours_Å": {"Hf–Mo": 2.86, "Hf–In": 3.06}, "neighbours": {"Hf": "4 Mo at 2.86 Å, 6 Hf (1 at 3.00, 4 at 3.45 and 1 at 3.70 Å) and 4 In at 3.06 Å", "Mo": "8 Hf at 2.86 Å and 2 In at 3.35 Å", "In": "8 Hf at 3.06 Å, 2 Mo at 3.35 Å and 4 In at 3.45 Å"}, "shortest_distances_of_other_pairs_Å": {"Mo–Mo": 3.45}, "lowest_mixture_of_other_formulas": [{"formula": "Hf5In3", "space_group": "P4/mmm", "share_of_atoms": 0.5, "formation_energy_eV_per_atom": -0.231, "structure_is_from": "Alexandria"}, {"formula": "HfMo2", "space_group": "Fd-3m", "share_of_atoms": 0.375, "formation_energy_eV_per_atom": -0.166, "structure_is_from": "the Materials Project"}, {"formula": "HfIn", "space_group": "P4/mmm", "share_of_atoms": 0.125, "formation_energy_eV_per_atom": -0.257, "structure_is_by_analogy": true}], "energy_above_that_mixture_meV_per_atom": -63}, "structure": {"cell": {"a": 3.451, "c": 6.706}, "sites": [["Hf", "2g", 0, 0, 0.2239], ["Mo", "1c", 0.5, 0.5, 0], ["In", "1d", 0.5, 0.5, 0.5]], "relaxed_in": "r²SCAN", "before_relaxation": {"source": "a calculated one from the Open Quantum Materials Database", "space_group": "P4/mmm", "cell": {"a": 3.442, "c": 6.797}, "sites": [["Hf", "2g", 0, 0, 0.2221], ["Mo", "1c", 0.5, 0.5, 0], ["In", "1d", 0.5, 0.5, 0.5]]}}, "notes_on_the_results": {"notes": ["The relaxed crystal is itself among the listed phases, one from OQMD.", "No lower state came from starting with parallel or opposed spins."]}, "run_times": {"relaxation_and_ground_state": ["The learned potential PET-MAD, first guess at the structure, which DFT may not use (4 atoms): 12 s on 4 vCPUs (Intel Xeon).", "r²SCAN single point, 12 runs: from 4 s (4 atoms, 392 k-points, light settings) to 20 s (8 atoms, 250 k-points, spin-polarised, light settings) on 4 vCPUs, summing to 2.0 min.", "r²SCAN relaxation, 2 runs (4 atoms): 13 s (486 k-points, 4 steps) and 43 s (2,700 k-points, 6 steps) on 4 vCPUs (Intel Xeon).", "r²SCAN single point with band energies (4 atoms, 512 k-points, bands at 256 k-points): 9 s on 4 vCPUs (AMD EPYC 9R45).", "r²SCAN single point with density of states (4 atoms, 1,728 k-points): 23 s on 4 vCPUs (Intel Xeon).", "r²SCAN+SOC single point with density of states (4 atoms, 1,728 k-points): 64 s on 4 vCPUs (Intel Xeon).", "Together these used 19 vCPU-minutes."]}}